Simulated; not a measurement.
{"formula": "IrPTe", "space_group": "P2_1/c", "property": "spin–orbit splittings at the band edges", "method": {"name": "r²SCAN with spin–orbit coupling", "program": "dft", "known_error": "In our tests on 11 semiconductors with no atom heavier than tellurium, r²SCAN's split-off energies were typically 5% under the measured ones (in Carrier and Wei, arXiv:cond-mat/0403409), while its gaps are usually too narrow, and its spin splittings have had only one test against measurement (Sakano et al., arXiv:1205.3005)."}, "notes": ["The bands, and so the gap, were made self-consistent with spin–orbit coupling, with no atom moved.", "The crystal has an inversion, which with time reversal keeps every level twofold, so no band's spins are split.", "Coordinates of k are in the reciprocal axes of the conventional cell."], "caution": "The crystal's structure or ground state is in some doubt; see the notes after the results.", "structure": {"cell": {"a": 6.308, "b": 6.062, "c": 6.247, "beta": 103.94}, "sites": [["Ir", "4e", 0.2237, 0.0234, 0.2417], ["P", "4e", 0.1307, 0.1266, 0.8649], ["Te", "4e", 0.3438, 0.6217, 0.158]], "relaxed_in": "r²SCAN", "starting_structure": "a calculated one from the Alexandria database"}, "values": {"r²SCAN_gap_without_the_coupling_eV": 0.88, "r²SCAN_gap_with_the_coupling_eV": 0.8, "valence_top_at": "near k = (0.39, 0, −0.39)", "conduction_bottom_at": "zone-boundary point k = (0.5, 0.5, −0.5)", "valence_spin_splitting_meV": 0, "valence_spin_splitting_coefficient_α_eV_Å": 0, "conduction_spin_splitting_meV": 0, "conduction_spin_splitting_coefficient_α_eV_Å": 0}, "ground_state": {"method": "r²SCAN", "program": "dft", "energy_above_hull_meV_per_atom": 0, "magnetic_order": "none"}, "notes_on_the_results": {"notes": ["Without the coupling, neither edge is a threefold level that lies clear of the other bands, so no split-off energy is given.", "The remaining notes are on the crystal's structure and ground state.", "Without spin–orbit coupling, a narrow gap in r²SCAN of a compound of Sb, Te, Hg or Tl can be too wide as well as too narrow."]}, "run_times": {"this_property": ["r²SCAN+SOC single point with band energies (12 atoms, 72 k-points, with a search for the band edges over many further k-points): 18 s on 16 vCPUs (AMD EPYC)."]}}